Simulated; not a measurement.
{"formula": "CaZnSi", "space_group": "Pnma", "property": "band gap", "method": {"name": "HSE06, without phonons or spin–orbit coupling", "program": "dft", "known_error": "In our tests HSE06 closed several narrow gaps, of up to 0.3 eV, and an optical one of 0.75 eV. A zero can also be false where the real crystal has a lower symmetry."}, "caution": "The crystal's structure or ground state is in some doubt; see the notes after the results.", "structure": {"cell": {"a": 7.348, "b": 4.316, "c": 7.451}, "sites": [["Ca", "4c", 0.0021, 0.25, 0.2059], ["Zn", "4c", 0.1795, 0.25, 0.5803], ["Si", "4c", 0.2885, 0.25, 0.9068]], "relaxed_in": "r²SCAN", "starting_structure": "a calculated one from the Open Quantum Materials Database"}, "values": {"band_gap_eV": 0.0}, "ground_state": {"method": "r²SCAN", "program": "dft", "energy_above_hull_meV_per_atom": 42, "band_gap_eV": 0.0, "magnetic_order": "none"}, "notes_on_the_results": {"notes": ["The valence and conduction bands overlap, by at least 0.47 eV.", "The remaining notes are on the crystal's structure and ground state.", "The crystal lies 42 meV per atom above another structure of this formula, one from the Materials Project in space group P6_3/mmc."]}, "run_times": {"this_property": ["HSE06 single point with band energies (12 atoms, 72 k-points, bands at 8 k-points): 60 s on 16 vCPUs (Intel Xeon)."]}}